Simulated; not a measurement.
{"material": "amorphous SiO₂/largely crystalline HfO₂ with an oxide layer of 75% Sm and 25% Ta", "family": "dipole layers between amorphous silica and largely crystalline hafnia", "design": {"dopant": "Sm", "codopant": "Ta", "share": 25}, "added_cations_1e14_per_cm2": {"Sm": 5.44, "Ta": 1.81}, "method": "Learned potentials made this structure. NEP89 quenched the two films, and PET-MAD relaxed them, and then, with every mass set to 25 u, melted the middle of the stack at 5000 K, held it at 3200 K for 4.5 ps, cooled it to 1400 K in 9 ps and then to 100 K, and relaxed it. r²SCAN in our DFT code at 500 eV (PAW, Γ point, dipole correction) then relaxed it for up to 12 steps, towards 0.12 eV/Å. Atoms tagged 0 stayed where the potentials put them, and those tagged 2 moved as one body. The undoped stacks' and crystalline oxides' values were calculated beforehand in our DFT code, with the same PAW files. A threshold shift is the vacuum step of a blank, which is the same stack with a layer of HfO₂, less this stack's. The learned potential is poor for open 4f shells, so it melted Y in place of Sm, and only the DFT relaxation tells the two apart. There Sm is trivalent, with its 4f electrons held in the core, so their levels are left out of the gap.", "check_against_measurements": "This method missed its check: for six elements, differences between mean shifts were 0.32 V off, where 0.25 was allowed and predicting no change gives 0.44. That supports a large change's direction, and not its size. The other quantities are unchecked. No measured shift was compared for Sm.", "limits": "There is no silicon channel, gate metal or fixed charge, and the layer was put at the interface by hand. The potentials have no explicit long-range electrostatics. PET-MAD's energies favour large dipoles more than r²SCAN's do, so it probably exaggerates differences between layers. The slab's free faces can set its gap. The melt's height is fixed by an assumed volume for each oxide, which the added thickness mostly repeats.", "note": "This is one small glass. Its step scatters from glass to glass by 0.6 to 1.2 V, depending on the layer, so only the mean of many is a prediction. A state's shares are as our DFT code divides it among the atoms, and another division would give other shares.", "caution": "Some of these results are doubtful; see the notes after them.", "zero_of_the_shifts": "The blank only adds HfO₂ to HfO₂, which should shift nothing, yet its vacuum step lies 0.26 ± 0.05 V from that of the stack with no layer, for an unknown cause. So the zero of these shifts is unsure by about that much, and those from the blank were mostly more negative than the measured ones.", "threshold_shift_of_all_cells_V": {"mean": -0.351, "standard_error": 0.07, "cells": 128, "mean_from_the_stack_with_no_layer": -0.087}, "r2SCAN": {"vacuum_step_hafnia_less_silica_eV": 0.001, "slab_gap_eV": 3.985, "highest_filled_state_shares": {"O": 0.95, "Si": 0.0, "Hf": 0.05, "Sm": 0.0, "Ta": 0.0}, "lowest_empty_state_shares": {"O": 0.62, "Si": 0.31, "Hf": 0.01, "Sm": 0.05, "Ta": 0.01}, "threshold_shift_V": -1.619, "largest_force_left_eV_per_angstrom": 0.074, "dopants": {"Sm": {"effective_coordination_number": 5.29, "oxygen_bond_angstrom": 2.321, "share_of_its_oxygens_on_Si": 0.31, "share_of_its_oxygens_on_Hf": 0.54}, "Ta": {"effective_coordination_number": 5.01, "oxygen_bond_angstrom": 1.932, "share_of_its_oxygens_on_Si": 0.27, "share_of_its_oxygens_on_Hf": 0.45}}, "Si_O_Si_bridges": 44, "oxygens_on_one_Si": 8, "O_O_bonds": 0}, "structure_from_the_learned_potentials": {"cell_angstrom": [10.5, 10.5, 30.0], "elements": "O O O O O O Si Si O Si Si O Si Si O O O Si O O O O O Si O Si O O O O O O Si O O Si Si Si O Si O O O O Si O O O Si O O Si Si Si O Si O O O Si O Si O O O Si O O O Si O O O Hf O Hf O O Hf O O O O O Hf Hf O O O O O O Hf O Hf O O O O Hf O O O O O O Hf Hf Hf Hf O O Hf O O O Hf Hf O O O Hf O O O Hf Hf Hf O Hf O O O Hf Hf O O Hf O O O O O Hf O Sm Sm O O O Sm O Ta Sm O O Sm O O O O O Ta O Sm O", "tags": "0100101101011100000011111000011001011101100101010000111000100011111111112112211222121222121121121111222111121211222221222121222221211211121121111111111111111111111111", "positions_angstrom": [[6.141, 8.973, 7.622], [8.058, 3.448, 11.086], [9.391, 1.949, 9.382], [10.166, 5.298, 6.576], [0.972, 7.808, 10.202], [6.963, 2.756, 8.734], [8.333, 3.21, 9.523], [1.709, 0.645, 13.805], [1.742, 6.793, 5.804], [5.071, 8.686, 10.483], [8.683, 5.002, 7.182], [8.832, 0.221, 11.441], [8.628, 3.488, 12.623], [0.928, 8.279, 14.269], [5.403, 3.307, 6.776], [3.148, 7.397, 7.98], [1.824, 9.548, 8.305], [3.17, 6.574, 6.576], [3.683, 3.306, 8.754], [4.172, 9.455, 9.371], [6.646, 8.358, 10.274], [0.243, 0.812, 13.155], [9.062, 7.13, 11.089], [3.557, 3.249, 10.397], [4.454, 7.133, 10.767], [0.199, 6.823, 6.326], [8.494, 9.266, 6.898], [4.538, 7.1, 5.848], [6.724, 8.22, 5.326], [4.233, 1.879, 10.964], [4.509, 2.638, 15.93], [7.877, 6.436, 6.96], [0.592, 8.653, 8.892], [2.025, 3.472, 10.935], [10.077, 9.801, 9.375], [9.03, 0.407, 9.845], [0.141, 7.213, 11.451], [8.848, 9.183, 15.441], [7.638, 0.006, 9.136], [7.443, 7.319, 11.329], [10.404, 7.852, 20.905], [3.407, 5.007, 6.828], [8.854, 4.558, 8.755], [0.95, 5.83, 11.734], [5.357, 8.448, 6.265], [6.745, 5.888, 10.869], [4.016, 9.436, 6.607], [7.064, 7.831, 12.763], [8.147, 7.855, 6.116], [7.968, 3.675, 6.496], [6.979, 1.038, 6.789], [7.304, 10.127, 7.61], [4.317, 0.758, 12.169], [5.27, 5.732, 10.253], [8.419, 1.999, 13.288], [4.506, 4.257, 7.743], [0.11, 7.644, 7.728], [5.345, 5.358, 8.656], [9.305, 10.342, 16.457], [3.329, 9.028, 8.055], [9.567, 7.525, 5.348], [6.842, 2.643, 7.124], [7.87, 4.465, 13.607], [10.143, 8.164, 15.29], [0.401, 8.175, 12.737], [9.169, 0.62, 12.969], [4.381, 4.575, 10.992], [10.028, 2.564, 17.061], [8.551, 9.975, 13.977], [1.199, 4.262, 12.12], [1.928, 7.076, 14.648], [4.83, 9.673, 11.768], [10.39, 3.623, 24.672], [3.259, 9.233, 19.038], [10.436, 5.331, 20.949], [10.388, 10.313, 23.146], [5.139, 9.195, 22.859], [5.087, 2.942, 18.799], [3.395, 4.068, 19.399], [5.138, 6.473, 22.66], [5.139, 3.943, 22.85], [6.887, 3.624, 24.669], [7.168, 2.025, 16.231], [8.638, 9.198, 22.853], [5.054, 1.51, 20.476], [6.888, 5.062, 23.14], [10.391, 6.429, 24.611], [10.386, 1.18, 24.623], [3.41, 0.059, 20.982], [1.638, 9.193, 22.854], [6.836, 5.371, 20.882], [6.737, 2.668, 20.78], [1.638, 7.721, 24.243], [3.458, 2.651, 20.88], [5.313, 1.06, 17.004], [8.64, 3.948, 22.857], [0.006, 0.044, 21.103], [3.3, 5.322, 21.022], [8.207, 2.784, 18.798], [10.433, 9.333, 19.523], [5.146, 1.222, 22.662], [8.639, 6.476, 22.657], [3.386, 8.869, 24.674], [6.854, 0.354, 18.061], [3.358, 7.838, 20.505], [4.857, 7.602, 14.51], [6.761, 4.357, 18.97], [1.639, 2.474, 24.248], [8.682, 6.648, 20.525], [5.138, 7.722, 24.246], [1.766, 5.437, 18.85], [6.876, 0.11, 20.929], [10.391, 5.06, 23.14], [3.389, 6.426, 24.615], [1.643, 6.47, 22.657], [10.387, 8.87, 24.67], [3.388, 10.307, 23.145], [7.151, 9.343, 19.39], [6.888, 6.43, 24.614], [6.889, 8.871, 24.672], [8.64, 1.228, 22.662], [1.67, 1.447, 20.514], [1.64, 3.941, 22.853], [5.435, 8.396, 18.888], [3.39, 3.621, 24.67], [3.39, 5.059, 23.14], [8.638, 7.726, 24.242], [5.14, 2.476, 24.244], [3.391, 1.179, 24.615], [5.195, 6.843, 20.559], [1.635, 1.221, 22.665], [6.969, 7.86, 20.839], [8.615, 5.388, 18.974], [6.889, 10.313, 23.147], [8.484, 1.682, 20.631], [8.748, 8.209, 18.986], [7.455, 8.48, 15.76], [8.639, 2.475, 24.249], [1.594, 10.493, 19.042], [10.311, 2.532, 20.6], [6.893, 1.181, 24.622], [1.663, 9.699, 14.552], [1.851, 2.828, 18.993], [1.57, 6.64, 20.538], [4.523, 4.677, 14.364], [6.49, 3.904, 15.222], [3.668, 6.368, 13.342], [10.259, 3.649, 12.443], [2.085, 1.894, 14.756], [3.418, 8.048, 17.304], [1.824, 6.746, 17.0], [2.208, 4.343, 13.393], [8.629, 1.444, 17.342], [10.38, 3.912, 18.925], [5.192, 9.95, 15.962], [9.018, 0.354, 19.092], [6.101, 9.403, 13.93], [6.599, 5.012, 17.02], [4.96, 5.565, 19.034], [4.328, 0.464, 18.672], [2.765, 0.558, 12.59], [5.333, 1.014, 13.354], [3.09, 3.54, 15.062], [1.329, 7.986, 18.809], [5.481, 7.699, 16.619], [2.401, 4.632, 16.334]]}, "structure_after_r2SCAN": {"cell_angstrom": [10.5, 10.5, 30.0], "elements": "O O O O O O Si Si O Si Si O Si Si O O O Si O O O O O Si O Si O O O O O O Si O O Si Si Si O Si O O O O Si O O O Si O O Si Si Si O Si O O O Si O Si O O O Si O O O Si O O O Hf O Hf O O Hf O O O O O Hf Hf O O O O O O Hf O Hf O O O O Hf O O O O O O Hf Hf Hf Hf O O Hf O O O Hf Hf O O O Hf O O O Hf Hf Hf O Hf O O O Hf Hf O O Hf O O O O O Hf O Sm Sm O O O Sm O Ta Sm O O Sm O O O O O Ta O Sm O", "tags": "0100101101011100000011111000011001011101100101010000111000100011111111112112211222121222121121121111222111121211222221222121222221211211121121111111111111111111111111", "positions_angstrom": [[6.141, 8.973, 7.622], [8.029, 3.437, 11.063], [9.391, 1.949, 9.382], [10.166, 5.298, 6.576], [0.985, 7.782, 10.175], [6.963, 2.756, 8.734], [8.335, 3.205, 9.516], [1.69, 0.622, 13.739], [1.742, 6.793, 5.804], [5.063, 8.678, 10.487], [8.683, 5.002, 7.182], [8.807, 0.23, 11.441], [8.682, 3.482, 12.563], [0.914, 8.261, 14.156], [5.403, 3.307, 6.776], [3.148, 7.397, 7.98], [1.824, 9.548, 8.305], [3.17, 6.574, 6.576], [3.683, 3.306, 8.754], [4.172, 9.455, 9.371], [6.634, 8.36, 10.272], [0.202, 0.809, 13.158], [9.041, 7.138, 10.993], [3.564, 3.235, 10.388], [4.452, 7.119, 10.735], [0.199, 6.823, 6.326], [8.494, 9.266, 6.898], [4.538, 7.1, 5.848], [6.724, 8.22, 5.326], [4.23, 1.86, 10.931], [4.526, 2.624, 15.93], [7.877, 6.436, 6.96], [0.592, 8.653, 8.892], [2.031, 3.476, 10.871], [10.077, 9.801, 9.375], [9.03, 0.407, 9.855], [0.108, 7.187, 11.396], [8.883, 9.149, 15.428], [7.638, 0.006, 9.136], [7.438, 7.302, 11.311], [10.499, 7.933, 20.825], [3.407, 5.007, 6.828], [8.854, 4.558, 8.755], [0.867, 5.786, 11.685], [5.357, 8.448, 6.265], [6.746, 5.874, 10.838], [4.016, 9.436, 6.607], [7.056, 7.754, 12.755], [8.147, 7.855, 6.116], [7.968, 3.675, 6.496], [6.979, 1.038, 6.789], [7.304, 10.127, 7.61], [4.27, 0.741, 12.144], [5.273, 5.72, 10.243], [8.383, 2.022, 13.273], [4.506, 4.257, 7.743], [0.11, 7.644, 7.728], [5.345, 5.358, 8.656], [9.387, 10.287, 16.44], [3.329, 9.028, 8.055], [9.567, 7.525, 5.348], [6.842, 2.643, 7.124], [8.043, 4.565, 13.507], [10.174, 8.131, 15.226], [0.325, 8.187, 12.653], [9.13, 0.624, 12.978], [4.396, 4.559, 10.981], [10.069, 2.556, 16.844], [8.542, 9.97, 13.984], [1.199, 4.234, 12.069], [1.932, 7.066, 14.461], [4.784, 9.648, 11.766], [10.486, 3.696, 24.581], [3.369, 9.25, 18.935], [10.522, 5.412, 20.84], [10.484, 10.386, 23.055], [5.235, 9.268, 22.768], [5.18, 3.014, 18.737], [3.495, 4.126, 19.306], [5.234, 6.546, 22.569], [5.235, 4.016, 22.759], [6.982, 3.697, 24.578], [7.228, 1.933, 16.097], [8.734, 9.271, 22.762], [5.141, 1.576, 20.413], [6.984, 5.135, 23.049], [10.487, 6.502, 24.52], [10.482, 1.253, 24.532], [3.505, 0.14, 20.916], [1.733, 9.266, 22.764], [6.904, 5.427, 20.808], [6.86, 2.768, 20.655], [1.734, 7.794, 24.152], [3.554, 2.732, 20.803], [5.378, 1.058, 16.963], [8.735, 4.021, 22.766], [0.093, 0.128, 21.005], [3.43, 5.402, 20.918], [8.301, 2.823, 18.664], [10.531, 9.401, 19.439], [5.242, 1.295, 22.571], [8.734, 6.549, 22.566], [3.481, 8.942, 24.582], [6.946, 0.389, 18.004], [3.44, 7.91, 20.434], [4.915, 7.403, 14.614], [6.858, 4.37, 18.981], [1.734, 2.547, 24.157], [8.789, 6.724, 20.446], [5.234, 7.795, 24.155], [1.893, 5.487, 18.77], [6.978, 0.198, 20.846], [10.486, 5.133, 23.049], [3.485, 6.5, 24.524], [1.739, 6.544, 22.566], [10.483, 8.944, 24.579], [3.484, 10.38, 23.054], [7.234, 9.396, 19.337], [6.984, 6.503, 24.523], [6.985, 8.944, 24.581], [8.735, 1.301, 22.571], [1.79, 1.495, 20.423], [1.736, 4.014, 22.762], [5.52, 8.441, 18.881], [3.486, 3.694, 24.579], [3.485, 5.132, 23.049], [8.734, 7.799, 24.151], [5.236, 2.549, 24.153], [3.487, 1.252, 24.524], [5.283, 6.918, 20.492], [1.73, 1.294, 22.574], [7.075, 7.924, 20.792], [8.642, 5.467, 18.884], [6.985, 10.387, 23.056], [8.607, 1.742, 20.539], [8.834, 8.27, 18.914], [7.512, 8.425, 15.787], [8.735, 2.548, 24.158], [1.708, 10.537, 18.962], [10.422, 2.598, 20.467], [6.989, 1.254, 24.531], [1.67, 9.665, 14.461], [2.005, 2.845, 18.873], [1.664, 6.704, 20.454], [4.571, 4.487, 14.16], [6.596, 3.862, 15.079], [3.73, 6.308, 13.229], [10.296, 3.516, 12.318], [2.119, 1.843, 14.69], [3.547, 7.974, 17.293], [1.837, 6.804, 16.862], [2.185, 4.31, 13.341], [8.689, 1.44, 17.244], [10.487, 3.962, 18.722], [5.15, 9.963, 15.985], [9.123, 0.418, 19.004], [6.042, 9.354, 14.029], [6.642, 5.045, 16.91], [5.095, 5.678, 18.899], [4.442, 0.503, 18.66], [2.695, 0.532, 12.477], [5.243, 1.033, 13.346], [3.143, 3.475, 14.994], [1.416, 8.046, 18.737], [5.675, 7.258, 16.769], [2.49, 4.646, 16.22]]}, "notes_on_the_results": {"known_limit": "Where our DFT code holds a lanthanide's 4f shell in the core, it uses pslibrary's PAW files with an added f projector. That projector was set by agreement with VASP, so a repeat in VASP isn't wholly independent. "}, "run_times": ["melt and quench of 2 cells with the learned potential PET-MAD, 64 runs (166 atoms): 3,091 to 5,809 s each on 4 vCPUs (AMD EPYC, Intel Xeon).", "r²SCAN relaxation in our DFT code, 128 runs (166 atoms): 147 to 1,119 s each on 16 vCPUs (AMD EPYC, Intel Xeon).", "HSE06 single point in our DFT code, 4 runs (166 atoms): 480 to 665 s each on 16 vCPUs (AMD EPYC)."]}